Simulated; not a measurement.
{"formula": "Y6Fe2In", "space_group": "Immm", "property": "orbital make-up of the electronic states", "method": {"name": "r²SCAN, with Löwdin's projections of the states", "program": "our DFT code", "known_error": "In our tests on 61 crystals, our DFT code and VASP agreed within 0.05 eV on a centre and 1 point on a share nine times in ten, but another choice of orbitals often changes a share by 10 to 60% of itself, and typically moves a centre by 0.1 eV, or by 0.3 for an early metal's d and 0.7 for a metal's p."}, "notes": ["Our DFT code projects the states on free atoms' orbitals, made orthogonal by Löwdin's method, and our own script averages over energy, so counts and shares are approximate.", "A shell's centre is the mean energy of the middle 80% of its filled states, over all its element's atoms, and its marks are the means around their 10% and 90% points. Its count includes its share of the bonds, so a formally empty shell has one too.", "Energies are from the Fermi level, and states are counted down to −12 eV, or −17 for Y 4d, In 5s and In 5p. A shell may have gaps between its marks, so its centre is a mean and needn't be a level. Weight in a distant band can pull a mark far out, and the centre too.", "Densities of states are of both spins, and are converged to about 5%, except beside narrow peaks and in dips. Those at the Fermi level are averaged over about 0.1 eV, so beside a steep edge they take in its tail.", "The rest of the states lies in shells that aren't named, such as most elements' outer s, or in no orbital, as between the atoms. Most metals' empty p shells aren't projected on, so their neighbours' counts and shares take in part of that weight.", "The d shell of Y is wide enough to take in part of the neighbours' states, so its weight in the filled states and at the Fermi level can be too high.", "These states are calculated without spin–orbit coupling, which would split In 5p.", "The remaining notes are on the crystal's structure and ground state.", "r²SCAN puts the magnetic metals Cr, Fe and Co too low in energy beside many of their compounds, so one that has been made can seem unstable, most of all where that element is among its competing phases.", "r²SCAN can give a metal moments that are too large, or that the real one lacks, and can choose the wrong order."], "caution": "The crystal's structure or ground state is in some doubt; see the notes after the results.", "structure": {"cell": {"a": 9.676, "b": 9.719, "c": 10.139}, "sites": [["Y", "8l", 0, 0.2895, 0.2335], ["Y", "8m", 0.2039, 0, 0.1857], ["Y", "8n", 0.285, 0.3135, 0], ["Fe", "4g", 0, 0.1187, 0], ["Fe", "4i", 0, 0, 0.3911], ["In", "2b", 0, 0.5, 0.5], ["In", "2d", 0.5, 0, 0.5]], "relaxed_in": "r²SCAN", "starting_structure": "a calculated one from the Alexandria database"}, "values": {"filled_shells": {"Y 4d": {"electrons_per_atom": 2.1, "centre_eV": -1.34, "lower_mark_eV": -3.2, "upper_mark_eV": -0.3}, "Fe 3d": {"electrons_per_atom": 6.8, "centre_eV": -2.27, "lower_mark_eV": -3.5, "upper_mark_eV": -0.7}, "In 5s": {"electrons_per_atom": 1.2, "centre_eV": -5.65, "lower_mark_eV": -6.3, "upper_mark_eV": -3.4}, "In 5p": {"electrons_per_atom": 2.7, "centre_eV": -1.62, "lower_mark_eV": -3.2, "upper_mark_eV": -0.5}}, "states_at_the_fermi_level_per_eV_per_atom": 0.75, "mean_states_per_eV_per_atom_in_ranges_from_the_fermi_level": {"−1.5 to 0 eV": 1.04, "−0.3 to 0 eV": 0.89, "0 to 0.3 eV": 0.78, "0 to 1.5 eV": 1.16}, "shares_at_the_fermi_level_percent": {"Y 4d": 63, "Fe 3d": 16, "In 5p": 4, "the rest": 15}, "states_at_the_fermi_level_per_eV_per_atom_of_its_element": {"Y 4d": 0.71, "Fe 3d": 0.55, "In 5s": 0.031, "In 5p": 0.29}}, "ground_state": {"method": "r²SCAN", "program": "our DFT code", "energy_above_hull_meV_per_atom": 42, "magnetic_order": "ferromagnetic", "kind_of_order_is_decided_in_this_method": false}, "notes_on_the_results": {"notes": ["Within 1.5 eV of the Fermi level the density of states, per eV and atom and averaged over about 0.1 eV, is highest (1.56) at +1.30 eV. Within 1.5 eV of the Fermi level it is lowest (0.66) at +0.35 eV.", "The remaining notes are on the crystal's structure and ground state.", "The magnetic order is undecided, since the lowest states are too close to rank with confidence."]}, "run_times": {"this_property": ["Our DFT code, r²SCAN single point with density of states (18 atoms, 5×5×5 k-mesh, 10×10×10 k-mesh for the density of states, spin-polarised): 1.9 min on 16 vCPUs (AMD EPYC)."]}}